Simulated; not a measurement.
{"material": "amorphous La₀.₇Ta₀.₃O₁.₈ on Ge", "family": "amorphous insulators on silicon, germanium and other cubic channels", "design": {"channel": "Ge", "host": "La", "guest": "Ta", "share": 0.3, "nitrogen": 0}, "what": "one periodic stack of amorphous La₀.₇Ta₀.₃O₁.₈ and Ge(001), with two interfaces", "formula": "La28Ta12Ge88O88", "method": "A stack is periodic, with two abrupt interfaces on Ge(001), and has no native oxide, interlayer, hydrogen or fixed charge. The insulator has just enough extra anions to take the electrons of the faces' cut bonds. The insulator was melted and quenched between the faces by the learned potential PET-MAD, with every mass set to 25 u, under restraints that keep the channel whole, its back bonds free of anions, the anions apart and the film unpolarised. Then r²SCAN relaxed it for up to about eight steps at one k-point, with the channel's inner planes held, and lined up the two sides by the potentials at their atoms. The insulator's edges are medians over 6 cells of the glass alone, which PET-MAD quenched and r²SCAN relaxed. They are from PBE0 with 1/ε∞ of exact exchange, in one snapshot of PET-MAD's zero-point and 300 K vibrations. The channel's edges are HSE06's at r²SCAN's lattice, with the valence edge raised as spin–orbit coupling raises r²SCAN's. The code is our DFT code, but for the channel's lattice and spin–orbit shift and the glass's ε∞, which are VASP's.", "check_against_measurements": {"summary": "This method failed its check, against internal photoemission from one group on 12 channels and photoemission from seven groups on silicon. Between channels, a change in the insulator's conduction edge over the channel's valence edge was 0.68 eV off (root mean square), where 0.5 was allowed and predicting no change gives 0.70. A change of insulator was 0.69 eV off for electrons, against 0.64, and 0.87 for holes, against 0.92. Without silica, both were about twice as far off as predicting no change. Against internal photoemission, the conduction edges of insulators other than silica lay 0.5 eV too low on silicon, on average, and 0.5 eV too high on germanium. Barriers for holes were 0.7 eV too high on average, and Al₂O₃'s and HfO₂'s on silicon 0.9 to 2.3 eV too high. Nine of the alloy channels weren't compared, SiGe among them. The channel's gap, which the barrier for electrons subtracts, is unchecked, as are the density, the permittivity and the bonds.", "properties": {}}, "caveats": ["The potential feels no long-range field, and it sets where the ions near the interface end up, and so the interface's dipole. Melting eight pairs again in r²SCAN moved their mean barriers by up to 0.7 eV, and the standard errors leave that out.", "A stack has a gap if r²SCAN gives it over 0.3 eV at its one k-point. The others are averaged in, and the mean is unsound if they are the majority.", "By our own rule, a cell is partly crystallised if its cations' strongest Bragg peak is over half a perfect crystal's. Glassy ones have 0.15 to 0.4 of it, and some lie between.", "The hybrid's gaps of these glasses can miss those of real films by about 2 eV either way. Silica's is 9.9 eV against a measured 8.9 (Afanas'ev and Stesmans, 2000)."], "against_photoemission": "This very pair wasn't compared. In the check's Hf₂La₂O₇ on Ge, the insulator's conduction edge over the channel's valence edge is 0.71 eV above one group's measured value, and the barrier for holes is 0.65 eV below what follows from that group's gap of the insulator. This design may miss by another amount.", "this_stack": {"electron_barrier_ev": 2.508, "hole_barrier_ev": 2.544, "r2scan_gap_at_one_k_point_ev": 0.794}, "mean_of_all_stacks": {"electron_barrier_ev": 2.734, "hole_barrier_ev": 2.319, "percent_with_a_gap": 80.0}, "partly_crystallised": false, "strongest_bragg_peak_of_the_cations": 0.282, "mean_atom_of_the_channel_faces": {"bonds_to_insulator_anions": 2.062, "bonds_to_insulator_cations": 0.0, "bonds_along_the_face": 0.0, "share_with_under_four_bonds": 0.0}, "largest_force_left_ev_angstrom": 0.333, "quench_ps": 14.1, "structure_from_learned_potential": {"lattice_angstrom": [[11.361, 0.0, 0.0], [0.0, 11.361, 0.0], [0.0, 0.0, 32.011]], "sites_fractional": [["Ge", 0.0004, 0.9657, 0.4481], ["Ge", 0.285, 0.257, 0.4553], ["Ge", 0.0204, 0.5191, 0.4504], ["Ge", 0.2382, 0.7279, 0.4401], ["Ge", 0.5189, 0.0135, 0.4433], ["Ge", 0.7373, 0.2355, 0.4428], ["Ge", 0.4844, 0.4792, 0.4497], ["Ge", 0.7841, 0.7516, 0.4441], ["Ge", 0.1334, 0.3668, 0.4095], ["Ge", 0.3778, 0.1277, 0.4012], ["Ge", 0.1286, 0.8703, 0.3973], ["Ge", 0.3765, 0.6096, 0.4001], ["Ge", 0.6235, 0.3761, 0.4009], ["Ge", 0.8849, 0.1158, 0.4051], ["Ge", 0.6324, 0.8662, 0.4024], ["Ge", 0.8894, 0.6163, 0.398], ["Ge", 0.0039, 0.2495, 0.3601], ["Ge", 0.2527, 0.0023, 0.3561], ["Ge", 0.0014, 0.7498, 0.3535], ["Ge", 0.2454, 0.4914, 0.3571], ["Ge", 0.5008, 0.2517, 0.3555], ["Ge", 0.7535, 0.9995, 0.3575], ["Ge", 0.4996, 0.7459, 0.3574], ["Ge", 0.75, 0.4999, 0.3562], ["Ge", 0.125, 0.125, 0.3105], ["Ge", 0.375, 0.375, 0.3105], ["Ge", 0.125, 0.625, 0.3105], ["Ge", 0.375, 0.875, 0.3105], ["Ge", 0.625, 0.125, 0.3105], ["Ge", 0.875, 0.375, 0.3105], ["Ge", 0.625, 0.625, 0.3105], ["Ge", 0.875, 0.875, 0.3105], ["Ge", 0.0, 0.0, 0.2662], ["Ge", 0.25, 0.25, 0.2662], ["Ge", 0.0, 0.5, 0.2662], ["Ge", 0.25, 0.75, 0.2662], ["Ge", 0.5, 0.0, 0.2662], ["Ge", 0.75, 0.25, 0.2662], ["Ge", 0.5, 0.5, 0.2662], ["Ge", 0.75, 0.75, 0.2662], ["Ge", 0.125, 0.375, 0.2218], ["Ge", 0.375, 0.125, 0.2218], ["Ge", 0.125, 0.875, 0.2218], ["Ge", 0.375, 0.625, 0.2218], ["Ge", 0.625, 0.375, 0.2218], ["Ge", 0.875, 0.125, 0.2218], ["Ge", 0.625, 0.875, 0.2218], ["Ge", 0.875, 0.625, 0.2218], ["Ge", 0.0, 0.25, 0.1775], ["Ge", 0.25, 0.0, 0.1775], ["Ge", 0.0, 0.75, 0.1775], ["Ge", 0.25, 0.5, 0.1775], ["Ge", 0.5, 0.25, 0.1775], ["Ge", 0.75, 0.0, 0.1775], ["Ge", 0.5, 0.75, 0.1775], ["Ge", 0.75, 0.5, 0.1775], ["Ge", 0.125, 0.125, 0.1331], ["Ge", 0.375, 0.375, 0.1331], ["Ge", 0.125, 0.625, 0.1331], ["Ge", 0.375, 0.875, 0.1331], ["Ge", 0.625, 0.125, 0.1331], ["Ge", 0.875, 0.375, 0.1331], ["Ge", 0.625, 0.625, 0.1331], ["Ge", 0.875, 0.875, 0.1331], ["Ge", 0.0033, 0.0002, 0.0909], ["Ge", 0.2637, 0.2412, 0.0902], ["Ge", 0.0043, 0.4973, 0.0872], ["Ge", 0.2526, 0.7482, 0.0862], ["Ge", 0.5029, 0.9998, 0.088], ["Ge", 0.7472, 0.2556, 0.0862], ["Ge", 0.4986, 0.5022, 0.0855], ["Ge", 0.7531, 0.748, 0.0899], ["Ge", 0.1502, 0.3771, 0.0484], ["Ge", 0.4031, 0.1408, 0.0419], ["Ge", 0.1281, 0.8824, 0.0458], ["Ge", 0.3876, 0.6405, 0.0372], ["Ge", 0.6146, 0.3729, 0.0382], ["Ge", 0.895, 0.1366, 0.047], ["Ge", 0.6358, 0.8772, 0.0458], ["Ge", 0.8776, 0.6285, 0.0445], ["Ge", 0.0545, 0.2331, 0.0044], ["Ge", 0.2558, 0.0184, 0.0065], ["Ge", 0.984, 0.7755, 0.0024], ["Ge", 0.2806, 0.484, 0.9991], ["Ge", 0.4972, 0.267, 0.9739], ["Ge", 0.7834, 0.9934, 0.0081], ["Ge", 0.5286, 0.7649, 0.9916], ["Ge", 0.7277, 0.5315, 0.0017], ["O", 0.5964, 0.572, 0.7487], ["O", 0.393, 0.2499, 0.6184], ["O", 0.8795, 0.5964, 0.5815], ["O", 0.6255, 0.5951, 0.5808], ["La", 0.2684, 0.9621, 0.5226], ["O", 0.3691, 0.3708, 0.9732], ["O", 0.3784, 0.5222, 0.5952], ["O", 0.9182, 0.8584, 0.5763], ["La", 0.5899, 0.1953, 0.8434], ["O", 0.6296, 0.1216, 0.4578], ["O", 0.1899, 0.5205, 0.9554], ["O", 0.7797, 0.5136, 0.8495], ["O", 0.424, 0.1495, 0.9459], ["O", 0.5639, 0.0687, 0.6014], ["La", 0.5014, 0.7614, 0.8426], ["Ta", 0.8057, 0.9835, 0.69], ["Ta", 0.221, 0.891, 0.7115], ["La", 0.639, 0.7442, 0.709], ["La", 0.2322, 0.1152, 0.8177], ["La", 0.2301, 0.2806, 0.9171], ["Ta", 0.8655, 0.5405, 0.6363], ["O", 0.5736, 0.8612, 0.7856], ["La", 0.7418, 0.9236, 0.9098], ["O", 0.1317, 0.0059, 0.6878], ["Ta", 0.1137, 0.614, 0.9118], ["O", 0.763, 0.6155, 0.6724], ["O", 0.0796, 0.47, 0.7649], ["O", 0.3797, 0.3534, 0.8746], ["O", 0.65, 0.9578, 0.7129], ["O", 0.5566, 0.0167, 0.8869], ["O", 0.3518, 0.4299, 0.7936], ["O", 0.9872, 0.6581, 0.8138], ["O", 0.4279, 0.7867, 0.5653], ["La", 0.9654, 0.7129, 0.5266], ["O", 0.4306, 0.1355, 0.8125], ["La", 0.102, 0.8874, 0.6174], ["O", 0.6956, 0.7223, 0.8816], ["O", 0.1344, 0.2263, 0.6159], ["O", 0.1181, 0.7752, 0.7409], ["La", 0.9512, 0.6438, 0.7362], ["O", 0.2663, 0.0813, 0.8943], ["O", 0.293, 0.9358, 0.9606], ["La", 0.5577, 0.7706, 0.5141], ["O", 0.545, 0.4536, 0.6608], ["O", 0.808, 0.1079, 0.5799], ["La", 0.631, 0.1389, 0.5361], ["O", 0.9295, 0.2242, 0.8027], ["O", 0.2701, 0.989, 0.5954], ["O", 0.2543, 0.3766, 0.6964], ["O", 0.9461, 0.0806, 0.9145], ["O", 0.9177, 0.9952, 0.6435], ["O", 0.1879, 0.5076, 0.8702], ["O", 0.6659, 0.1132, 0.7839], ["Ta", 0.7873, 0.9461, 0.5917], ["Ta", 0.6848, 0.5092, 0.7931], ["O", 0.0217, 0.3039, 0.9572], ["La", 0.5916, 0.2496, 0.6364], ["O", 0.1246, 0.6392, 0.4681], ["O", 0.1821, 0.2221, 0.758], ["O", 0.5016, 0.7098, 0.654], ["La", 0.8185, 0.2624, 0.9452], ["La", 0.8019, 0.2436, 0.7467], ["O", 0.1596, 0.7505, 0.8857], ["O", 0.5382, 0.5523, 0.4942], ["O", 0.6327, 0.353, 0.7852], ["O", 0.4723, 0.2174, 0.7064], ["La", 0.6175, 0.5245, 0.906], ["O", 0.9976, 0.5547, 0.6696], ["O", 0.228, 0.7954, 0.6639], ["O", 0.8349, 0.4662, 0.7686], ["La", 0.4873, 0.0387, 0.7505], ["O", 0.6268, 0.6423, 0.9762], ["La", 0.1749, 0.778, 0.8112], ["O", 0.4785, 0.978, 0.4957], ["La", 0.7676, 0.9322, 0.7885], ["La", 0.0982, 0.9416, 0.9145], ["O", 0.1511, 0.12, 0.981], ["La", 0.2643, 0.3172, 0.5669], ["Ta", 0.4077, 0.9891, 0.9147], ["O", 0.9638, 0.5783, 0.8921], ["O", 0.0831, 0.9752, 0.4937], ["Ta", 0.9418, 0.1372, 0.8564], ["O", 0.8974, 0.8508, 0.4647], ["O", 0.8513, 0.2771, 0.8773], ["O", 0.7952, 0.0457, 0.8511], ["O", 0.7839, 0.4724, 0.9555], ["O", 0.371, 0.9669, 0.6925], ["O", 0.6004, 0.3136, 0.9347], ["O", 0.3872, 0.3704, 0.4733], ["La", 0.2783, 0.6307, 0.5418], ["O", 0.6257, 0.3192, 0.5677], ["O", 0.1449, 0.7767, 0.5574], ["Ta", 0.3604, 0.5017, 0.8468], ["O", 0.5183, 0.8572, 0.9463], ["O", 0.902, 0.8234, 0.8735], ["O", 0.1717, 0.4726, 0.5462], ["O", 0.8368, 0.8228, 0.7182], ["O", 0.9902, 0.289, 0.7017], ["O", 0.7509, 0.6938, 0.4946], ["Ta", 0.8502, 0.6795, 0.851], ["La", 0.2815, 0.1683, 0.665], ["O", 0.8797, 0.8838, 0.9802], ["O", 0.6843, 0.9101, 0.5484], ["O", 0.0588, 0.0094, 0.8435], ["O", 0.3207, 0.779, 0.4835], ["O", 0.8729, 0.0438, 0.7396], ["O", 0.7147, 0.8868, 0.6408], ["O", 0.2661, 0.1824, 0.5032], ["O", 0.7242, 0.0677, 0.9645], ["O", 0.9316, 0.5158, 0.4948], ["O", 0.3573, 0.8864, 0.8729], ["La", 0.454, 0.9087, 0.6223], ["O", 0.3334, 0.6625, 0.8188], ["Ta", 0.1227, 0.348, 0.7293], ["La", 0.4492, 0.4033, 0.732], ["La", 0.9841, 0.4179, 0.8317], ["O", 0.7645, 0.1507, 0.6774], ["O", 0.4295, 0.5941, 0.8938], ["O", 0.5495, 0.5327, 0.8331], ["Ta", 0.5132, 0.5711, 0.6218], ["La", 0.7284, 0.4684, 0.5327], ["O", 0.0555, 0.7314, 0.956], ["La", 0.9418, 0.2113, 0.6318], ["O", 0.2717, 0.9383, 0.7708], ["O", 0.8222, 0.3838, 0.629], ["O", 0.0913, 0.2461, 0.8618], ["O", 0.7636, 0.6965, 0.7988], ["O", 0.7557, 0.2882, 0.4937]]}, "structure_after_r2scan": {"lattice_angstrom": [[11.361, 0.0, 0.0], [0.0, 11.361, 0.0], [0.0, 0.0, 32.011]], "sites_fractional": [["Ge", 0.9991, 0.9674, 0.4471], ["Ge", 0.28, 0.2618, 0.4536], ["Ge", 0.0179, 0.5196, 0.4435], ["Ge", 0.2333, 0.7301, 0.437], ["Ge", 0.5167, 0.0139, 0.4404], ["Ge", 0.7332, 0.2352, 0.4403], ["Ge", 0.4774, 0.4866, 0.4441], ["Ge", 0.7901, 0.7543, 0.4456], ["Ge", 0.1311, 0.3654, 0.4068], ["Ge", 0.3745, 0.1283, 0.4006], ["Ge", 0.1243, 0.8731, 0.3959], ["Ge", 0.3712, 0.6159, 0.3963], ["Ge", 0.6221, 0.3779, 0.3995], ["Ge", 0.8827, 0.1166, 0.4045], ["Ge", 0.6336, 0.8648, 0.403], ["Ge", 0.8856, 0.6226, 0.3958], ["Ge", 0.0018, 0.2478, 0.3583], ["Ge", 0.2514, 0.0023, 0.355], ["Ge", 0.0011, 0.7512, 0.3519], ["Ge", 0.2436, 0.4904, 0.3552], ["Ge", 0.4993, 0.2512, 0.3547], ["Ge", 0.7524, 0.9986, 0.3571], ["Ge", 0.5014, 0.7482, 0.3561], ["Ge", 0.7495, 0.5006, 0.3549], ["Ge", 0.125, 0.125, 0.3105], ["Ge", 0.375, 0.375, 0.3105], ["Ge", 0.125, 0.625, 0.3105], ["Ge", 0.375, 0.875, 0.3105], ["Ge", 0.625, 0.125, 0.3105], ["Ge", 0.875, 0.375, 0.3105], ["Ge", 0.625, 0.625, 0.3105], ["Ge", 0.875, 0.875, 0.3105], ["Ge", 0.0, 0.0, 0.2662], ["Ge", 0.25, 0.25, 0.2662], ["Ge", 0.0, 0.5, 0.2662], ["Ge", 0.25, 0.75, 0.2662], ["Ge", 0.5, 0.0, 0.2662], ["Ge", 0.75, 0.25, 0.2662], ["Ge", 0.5, 0.5, 0.2662], ["Ge", 0.75, 0.75, 0.2662], ["Ge", 0.125, 0.375, 0.2218], ["Ge", 0.375, 0.125, 0.2218], ["Ge", 0.125, 0.875, 0.2218], ["Ge", 0.375, 0.625, 0.2218], ["Ge", 0.625, 0.375, 0.2218], ["Ge", 0.875, 0.125, 0.2218], ["Ge", 0.625, 0.875, 0.2218], ["Ge", 0.875, 0.625, 0.2218], ["Ge", 0.0, 0.25, 0.1775], ["Ge", 0.25, 0.0, 0.1775], ["Ge", 0.0, 0.75, 0.1775], ["Ge", 0.25, 0.5, 0.1775], ["Ge", 0.5, 0.25, 0.1775], ["Ge", 0.75, 0.0, 0.1775], ["Ge", 0.5, 0.75, 0.1775], ["Ge", 0.75, 0.5, 0.1775], ["Ge", 0.125, 0.125, 0.1331], ["Ge", 0.375, 0.375, 0.1331], ["Ge", 0.125, 0.625, 0.1331], ["Ge", 0.375, 0.875, 0.1331], ["Ge", 0.625, 0.125, 0.1331], ["Ge", 0.875, 0.375, 0.1331], ["Ge", 0.625, 0.625, 0.1331], ["Ge", 0.875, 0.875, 0.1331], ["Ge", 0.9998, 0.0017, 0.0912], ["Ge", 0.26, 0.2448, 0.0892], ["Ge", 0.9995, 0.5001, 0.0875], ["Ge", 0.2484, 0.7496, 0.0866], ["Ge", 0.4999, 0.0024, 0.0877], ["Ge", 0.743, 0.2591, 0.0866], ["Ge", 0.4958, 0.5032, 0.0857], ["Ge", 0.7502, 0.7486, 0.0898], ["Ge", 0.1389, 0.3765, 0.0476], ["Ge", 0.3913, 0.1346, 0.0396], ["Ge", 0.1176, 0.8784, 0.0457], ["Ge", 0.3773, 0.6372, 0.037], ["Ge", 0.6048, 0.3706, 0.0378], ["Ge", 0.8846, 0.1343, 0.0475], ["Ge", 0.6287, 0.8756, 0.0458], ["Ge", 0.8683, 0.6253, 0.0431], ["Ge", 0.0391, 0.2321, 0.0046], ["Ge", 0.2387, 0.0146, 0.0057], ["Ge", 0.9712, 0.7745, 0.0023], ["Ge", 0.2648, 0.4834, 0.9976], ["Ge", 0.4736, 0.2596, 0.9735], ["Ge", 0.7736, 0.9921, 0.0078], ["Ge", 0.5184, 0.7624, 0.9924], ["Ge", 0.7145, 0.5289, 0.001], ["O", 0.5651, 0.5587, 0.7496], ["O", 0.3575, 0.262, 0.6121], ["O", 0.8534, 0.548, 0.5802], ["O", 0.6002, 0.6017, 0.5754], ["La", 0.2677, 0.9671, 0.5237], ["O", 0.3517, 0.3703, 0.9717], ["O", 0.3653, 0.5329, 0.5941], ["O", 0.9079, 0.8236, 0.5758], ["La", 0.5708, 0.1845, 0.84], ["O", 0.6263, 0.1218, 0.4542], ["O", 0.1716, 0.5205, 0.9547], ["O", 0.7542, 0.506, 0.8482], ["O", 0.3981, 0.1464, 0.9443], ["O", 0.5382, 0.0783, 0.596], ["La", 0.4782, 0.7555, 0.841], ["Ta", 0.7633, 0.9694, 0.6846], ["Ta", 0.1849, 0.8949, 0.7107], ["La", 0.5997, 0.7326, 0.7117], ["La", 0.2075, 0.1155, 0.8164], ["La", 0.2078, 0.275, 0.9169], ["Ta", 0.8213, 0.5214, 0.6376], ["O", 0.5501, 0.8518, 0.781], ["La", 0.7179, 0.9193, 0.9095], ["O", 0.1005, 0.0091, 0.684], ["Ta", 0.091, 0.6116, 0.9107], ["O", 0.7007, 0.6078, 0.6607], ["O", 0.0509, 0.4609, 0.7636], ["O", 0.3513, 0.3483, 0.8736], ["O", 0.6003, 0.9448, 0.7004], ["O", 0.5339, 0.01, 0.8865], ["O", 0.3245, 0.4258, 0.7923], ["O", 0.9629, 0.6499, 0.8139], ["O", 0.4144, 0.8092, 0.5613], ["La", 0.9771, 0.661, 0.533], ["O", 0.4068, 0.1303, 0.8098], ["La", 0.0888, 0.8847, 0.6144], ["O", 0.6696, 0.7158, 0.8805], ["O", 0.1009, 0.2333, 0.612], ["O", 0.0786, 0.7832, 0.7425], ["La", 0.9227, 0.6405, 0.7389], ["O", 0.2434, 0.0761, 0.8928], ["O", 0.2701, 0.932, 0.9594], ["La", 0.5544, 0.7736, 0.5132], ["O", 0.5134, 0.4509, 0.6596], ["O", 0.8082, 0.0909, 0.5745], ["La", 0.6304, 0.1325, 0.534], ["O", 0.9012, 0.2135, 0.8006], ["O", 0.254, 0.9957, 0.5968], ["O", 0.2226, 0.3729, 0.6934], ["O", 0.9215, 0.0751, 0.9133], ["O", 0.8889, 0.9777, 0.6412], ["O", 0.1647, 0.5072, 0.8687], ["O", 0.6404, 0.0997, 0.7795], ["Ta", 0.7859, 0.9281, 0.587], ["Ta", 0.6584, 0.4951, 0.7928], ["O", 0.0014, 0.2997, 0.9575], ["La", 0.5627, 0.2543, 0.633], ["O", 0.1243, 0.6337, 0.463], ["O", 0.161, 0.2169, 0.756], ["O", 0.4715, 0.7131, 0.6527], ["La", 0.7984, 0.2583, 0.9439], ["La", 0.7768, 0.2322, 0.7426], ["O", 0.132, 0.7488, 0.8839], ["O", 0.5265, 0.5597, 0.4893], ["O", 0.6092, 0.3392, 0.7834], ["O", 0.4426, 0.2106, 0.7015], ["La", 0.5917, 0.5175, 0.9061], ["O", 0.9465, 0.5483, 0.6729], ["O", 0.1863, 0.7892, 0.666], ["O", 0.8072, 0.4579, 0.7667], ["La", 0.458, 0.0314, 0.7471], ["O", 0.6137, 0.6399, 0.9758], ["La", 0.1516, 0.777, 0.8103], ["O", 0.4737, 0.9821, 0.4924], ["La", 0.7461, 0.9237, 0.7875], ["La", 0.0721, 0.9369, 0.9137], ["O", 0.1364, 0.1204, 0.9815], ["La", 0.2225, 0.3378, 0.5675], ["Ta", 0.383, 0.9851, 0.9137], ["O", 0.9393, 0.5768, 0.8922], ["O", 0.0901, 0.9982, 0.4887], ["Ta", 0.9168, 0.1323, 0.8547], ["O", 0.9025, 0.8516, 0.4656], ["O", 0.8266, 0.2729, 0.8759], ["O", 0.767, 0.0442, 0.8502], ["O", 0.7642, 0.4681, 0.9542], ["O", 0.3355, 0.9631, 0.6903], ["O", 0.5784, 0.3072, 0.9356], ["O", 0.3757, 0.3835, 0.4667], ["La", 0.2833, 0.6415, 0.5383], ["O", 0.6203, 0.3175, 0.5651], ["O", 0.1459, 0.7825, 0.5528], ["Ta", 0.3368, 0.4964, 0.8453], ["O", 0.4998, 0.8546, 0.9479], ["O", 0.8725, 0.8213, 0.8703], ["O", 0.1352, 0.5166, 0.5477], ["O", 0.7908, 0.8107, 0.715], ["O", 0.9643, 0.274, 0.7006], ["O", 0.7485, 0.6887, 0.4931], ["Ta", 0.8239, 0.6728, 0.8503], ["La", 0.2557, 0.1623, 0.6583], ["O", 0.8689, 0.8837, 0.9798], ["O", 0.681, 0.9109, 0.5421], ["O", 0.0331, 0.0049, 0.842], ["O", 0.3159, 0.7847, 0.4794], ["O", 0.8358, 0.0284, 0.7344], ["O", 0.6869, 0.8813, 0.6313], ["O", 0.2576, 0.2046, 0.5037], ["O", 0.7091, 0.0644, 0.9649], ["O", 0.9267, 0.5019, 0.4866], ["O", 0.336, 0.8801, 0.8723], ["La", 0.449, 0.9141, 0.6232], ["O", 0.3123, 0.6584, 0.8169], ["Ta", 0.0948, 0.3399, 0.7275], ["La", 0.4171, 0.3938, 0.7294], ["La", 0.9582, 0.413, 0.8303], ["O", 0.7301, 0.1361, 0.6733], ["O", 0.4076, 0.5918, 0.8921], ["O", 0.5235, 0.5156, 0.8333], ["Ta", 0.5019, 0.5762, 0.6216], ["La", 0.7052, 0.4676, 0.5276], ["O", 0.0371, 0.7319, 0.9549], ["La", 0.9119, 0.197, 0.6313], ["O", 0.2437, 0.9377, 0.7694], ["O", 0.7804, 0.3637, 0.6408], ["O", 0.0655, 0.2422, 0.8604], ["O", 0.7402, 0.6886, 0.7975], ["O", 0.7485, 0.2868, 0.4912]]}, "definitions": "The barrier for holes is the channel's valence edge less the insulator's, and that for electrons is the insulator's conduction edge less the channel's. By our own rule, the glass's valence edge passes over one filled level for every 20 anions, which in oxides usually puts it 0.2 to 0.7 eV under the highest, and with nitrogen can put it further. Its conduction edge passes over up to as many empty levels that are spread over fewer than ten atoms.", "run_times": ["r²SCAN and HSE06 on the channel's crystal in our DFT code (8 atoms): 44 s on 16 vCPUs (Intel Xeon).", "melt, quench and vibrations of the glass with PET-MAD, 6 runs (95 atoms): 2,157 to 3,503 s each on 4 vCPUs (AMD EPYC).", "r²SCAN relaxation of the glass in our DFT code, 6 runs (95 atoms): 153 to 1,189 s each on 16 vCPUs (AMD EPYC, Intel Xeon).", "levels of the glass in our DFT code, once with HSE06 and twice with dielectric-dependent PBE0, 6 runs (95 atoms): 379 to 467 s each on 16 vCPUs (AMD EPYC, Intel Xeon).", "melt and quench of the insulator on the channel with PET-MAD, 10 runs (216 atoms): 802 to 1,340 s each on 16 vCPUs (AMD EPYC).", "r²SCAN relaxation of the stack in our DFT code, 10 runs (216 atoms): 286 to 861 s each on 16 vCPUs (AMD EPYC, Intel Xeon)."]}